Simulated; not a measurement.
{"material": "amorphous Ge₁₃Ga₇Te₈₀", "nominal_atomic_percent": {"Ga": 7.0, "Ge": 13.0, "Te": 80.0}, "how_its_cells_were_made": "A learned potential (a NEP) cooled 6 melts of about 100 atoms (starting temperature 1200 K) at 0.7 K/ps, under 0.3 GPa, and another, PET-MAD, annealed them. VASP, in r²SCAN+rVV10 without spin, then relaxed each glass's atoms and volume at 0 K. The melts were cooled under a load, which was chosen to bring six trial glasses near their measured densities. So fast a quench leaves more disorder than a real glass has, and the composition may really crystallise or unmix.", "cell": "Number 4 of 6. One cell's values scatter about the glass's.", "atoms_in_the_cell": {"Ga": 8, "Ge": 13, "Te": 81}, "structure": {"method": "A learned potential's quench, last relaxed in r²SCAN+rVV10 by our DFT code.", "cubic_cell_side_angstrom": 15.225, "positions_angstrom": {"Ga": [[0.96, 8.35, 4.43], [6.54, 12.9, 9.05], [6.82, 13.91, 3.94], [2.94, 11.72, 10.95], [5.59, 7.2, 7.97], [4.66, 2.02, 5.85], [1.36, 14.71, 9.16], [7.85, 3.22, 3.23]], "Ge": [[9.2, 6.67, 9.65], [9.27, 8.32, 0.62], [15.11, 11.97, 4.07], [4.79, 5.98, 4.64], [2.33, 6.28, 13.13], [12.92, 5.38, 14.07], [2.98, 3.92, 0.52], [12.09, 9.38, 3.06], [9.57, 12.19, 2.25], [13.56, 3.14, 4.82], [7.88, 4.2, 6.98], [3.01, 10.45, 1.66], [4.56, 1.61, 13.45]], "Te": [[12.4, 4.23, 6.94], [7.79, 12.29, 0.3], [9.77, 14.55, 9.73], [6.05, 11.43, 4.1], [9.41, 13.79, 4.34], [9.24, 2.63, 5.38], [0.49, 12.41, 10.32], [14.33, 5.8, 8.04], [3.96, 12.72, 8.74], [1.72, 11.48, 14.57], [2.6, 0.3, 14.6], [12.03, 12.6, 1.43], [5.26, 14.71, 5.94], [6.13, 15.01, 1.69], [7.59, 2.36, 11.34], [10.7, 3.81, 14.26], [1.42, 3.78, 13.57], [8.64, 10.34, 10.36], [0.35, 10.04, 2.39], [14.87, 6.39, 3.17], [12.76, 1.05, 15.01], [9.43, 9.73, 3.26], [2.19, 1.77, 1.73], [7.29, 6.63, 6.0], [10.18, 1.37, 11.59], [6.07, 6.4, 1.99], [8.34, 1.44, 1.31], [3.75, 9.19, 10.75], [10.95, 0.93, 3.13], [1.28, 11.5, 6.24], [7.39, 15.09, 7.87], [5.65, 3.14, 8.06], [13.02, 10.11, 14.08], [3.71, 9.0, 7.53], [8.75, 5.55, 2.41], [3.73, 0.23, 9.96], [4.93, 6.44, 13.51], [13.0, 3.94, 11.7], [3.63, 12.66, 3.09], [13.25, 13.89, 8.34], [11.15, 0.09, 7.36], [13.25, 0.54, 4.88], [0.85, 7.72, 14.69], [10.67, 7.31, 11.74], [0.15, 4.3, 10.16], [3.85, 5.23, 7.63], [6.75, 0.22, 12.99], [3.86, 2.9, 11.32], [11.26, 13.9, 14.21], [6.29, 9.05, 1.27], [7.59, 10.83, 7.86], [14.46, 3.75, 0.39], [9.06, 6.05, 13.65], [10.3, 7.94, 7.64], [14.71, 8.71, 12.37], [7.33, 12.69, 11.57], [3.56, 8.68, 4.63], [5.24, 3.24, 3.65], [3.86, 12.67, 13.23], [11.22, 11.47, 9.89], [0.73, 14.08, 2.8], [13.62, 13.16, 12.51], [1.37, 14.68, 6.44], [14.84, 9.25, 6.47], [12.18, 3.7, 2.63], [12.2, 8.01, 0.53], [5.47, 3.43, 15.07], [5.08, 9.15, 13.78], [12.55, 11.65, 4.55], [2.65, 6.19, 1.77], [15.13, 13.54, 0.1], [6.74, 7.1, 10.3], [14.44, 1.03, 9.22], [0.85, 3.94, 4.62], [12.27, 8.93, 9.35], [1.85, 7.07, 10.66], [2.09, 2.16, 6.62], [9.43, 4.13, 9.13], [12.55, 7.28, 4.64], [13.68, 1.01, 12.22], [9.4, 10.45, 14.17]]}}, "density": {"method": "The volume that VASP's r²SCAN+rVV10 gave after the learned potential's quench.", "known_error": "It was about 4% under the measured density in 32 chalcogenide glasses and films.", "g_per_cm3": 5.57}, "thermal_conductivity": {"method": "Calculated by the harmonic theory of Allen and Feldman, in r²SCAN+rVV10 without spin, by our plane-wave PAW DFT code. That relaxed the cell's atoms again at its volume, to 0.003 eV/Å, and found its force constants by perturbation theory, at 420 eV and Γ. They were interpolated to 4×4×4 wavevectors. The long-ranged forces of the Born charges are left out in this cell, where the filled and empty levels at that k-point, which may be a defect's, lie within 0.5 eV, and the levels there are smeared by 0.05 eV. A mode's diffusivity sums its couplings to the others by the heat flux, and we gave that sum's delta function a Gaussian's standard deviation of 0.27 meV, which is four spacings of the lower half of the modes. The modes have Bose–Einstein statistics, and the structure is frozen at every temperature. Anharmonicity, the long free paths of sound waves, any electrons' heat and a film's interfaces are left out.", "known_error": "It usually reads low, and it failed its check on changes. For about 35 chalcogenide glasses and films at room temperature, it gave a median of about 0.75 of the measured value, and 0.6 to 1.15 for eight in ten. Most bulk selenides read about 0.7, as did Ge₂Sb₂Te₅, the best-measured film, while one laboratory's films and two Te-rich glasses mostly read high. It followed the changes among bulk Ge–Ga–Se glasses, but among like tellurides it did worse than assuming none. Other temperatures are unchecked, and many such glasses soften or crystallise below 600 K.", "cautions": ["Some of these results are doubtful; see the notes after them."], "at_300_k_w_per_m_k": 0.129, "along_x_y_and_z_at_300_k_w_per_m_k": [0.131, 0.134, 0.123], "by_temperature_w_per_m_k": {"100 K": 0.122, "150 K": 0.127, "200 K": 0.128, "250 K": 0.129, "300 K": 0.129, "400 K": 0.13, "500 K": 0.13, "600 K": 0.13}, "notes_on_the_results": {"cautions": ["In this cell, halving or doubling the Gaussian changes the value at 100 K by 11%."]}}, "run_times": ["r²SCAN+rVV10 relaxation, perturbation theory and Allen–Feldman sums in our DFT code (102 atoms): 5,215 s on 16 vCPUs (AMD EPYC)."]}